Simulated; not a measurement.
{"formula": "K2CoF4", "space_group": "C2/m", "property": "a calculation that gave no result", "of": {"calculation": "a core-hole calculation", "settings": {"element": "Co"}}, "method": {"name": "a core-hole calculation in r²SCAN, for the crystal as relaxed in r²SCAN+U (U = 2.3 eV on Co)", "program": "VASP 6.6.1"}, "notes": ["The remaining notes are on the crystal's structure and ground state.", "In our tests on five chlorides and bromides, the gap in r²SCAN with a U was up to 1.5 eV too narrow. We have tested no fluoride, whose gap may be several eV too narrow.", "r²SCAN+U can choose the wrong magnetic order, or give one to a crystal that really has none.", "With a U, an order of the d orbitals can distort a crystal far more than it really does."], "structure": {"cell": {"a": 5.738, "b": 5.749, "c": 7.132, "beta": 113.69}, "sites": [["K", "4i", 0.3528, 0, 0.7103], ["Co", "2a", 0, 0, 0], ["F", "4e", 0.25, 0.25, 0], ["F", "4i", 0.1527, 0, 0.3111]], "relaxed_in": "r²SCAN+U (U = 2.3 eV on Co)", "starting_structure": "a calculated one from the Materials Project"}, "ground_state": {"method": "r²SCAN+U", "program": "our DFT code", "energy_above_hull_meV_per_atom": 0, "magnetic_order": "antiferromagnetic"}, "notes_on_the_results": {"notes": ["The electrons did not reach self-consistency.", "The remaining notes are on the crystal's structure and ground state.", "The crystal's structure is within 0.1 Å of space group I4/mmm.", "The crystal's relaxation began in space group I4/mmm with 7 atoms in the primitive cell, and didn't keep that symmetry."]}, "run_times": {"this_calculation": ["VASP, r²SCAN ground state with its core levels (14 atoms, 192 k-points, spin-polarised): 22 min on 16 vCPUs (AMD EPYC).", "VASP, r²SCAN ΔSCF core-level binding energy from a ground state and a core-hole run, with its SCF unconverged (84 atoms, 8 k-points, spin-polarised): 8.4 h on 16 vCPUs (AMD EPYC).", "Together these used 141 vCPU-hours."]}}